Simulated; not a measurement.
{"formula": "IrAsS", "space_group": "Pmn2_1", "property": "refractive index and optical absorption", "method": {"name": "r²SCAN by independent particles, moved to HSE06's gap, without excitons, local fields, phonons or spin–orbit coupling", "program": "dft", "known_error": "In our tests on 54 crystals with direct gaps over 1.2 eV, it missed the refractive index measured below the gap by 3% on average, while Abbe numbers were about a quarter too high, and absorption near the edge was often only half the measured."}, "notes": ["If p, d or f levels of Ir form a band edge, spin–orbit coupling mixes them, which can brighten a weak or forbidden transition, though not one that parity forbids, and can shrink the spread between polarisations.", "The onsets share the error of HSE06's gap. In our tests on nine compounds of Pd, Pt or Ir without moments, none an oxide, fluoride or chloride, HSE06 missed the measured gap by 0.3 eV on average, either way.", "Coordinates of k are in the reciprocal axes of the conventional cell.", "The remaining notes are on the crystal's structure and ground state.", "The gap in r²SCAN is typically 20 to 30% too narrow, by our tests."], "caution": "Some of these results are doubtful; see the notes after them.", "values": {"refractive_index_at_long_wavelengths": 3.53, "electronic_permittivity": 12.5, "refractive_index_at_589_nm": 4.0, "refractive_index_at_589_nm_by_polarisation": {"along a": 3.93, "along b": 4.07, "along c": 3.99}, "birefringence_at_long_wavelengths": 0.046, "birefringence_at_589_nm": 0.136, "abbe_number": null, "onset_of_direct_absorption_at_1_per_μm_eV": 2.33, "onset_above_band_gap_eV": 0.6, "onset_of_direct_absorption_at_10_per_μm_eV": 2.72, "direct_absorption_at_589_nm_per_μm": 0, "efficiency_of_an_ideal_solar_cell_0.5_μm_thick_by_direct_absorption_percent": 10.8}, "structure": {"cell": {"a": 3.707, "b": 4.712, "c": 5.813}, "sites": [["Ir", "2a", 0, 0.246, 0], ["As", "2a", 0, 0.4565, 0.3793], ["S", "2a", 0, 0.0562, 0.6189]], "relaxed_in": "r²SCAN", "starting_structure": "a calculated one from the Open Quantum Materials Database"}, "ground_state": {"method": "r²SCAN", "program": "dft", "energy_above_hull_meV_per_atom": 39, "magnetic_order": "none"}, "notes_on_the_results": {"notes": ["Every transition is moved up by 0.57 eV, which makes the least direct gap 2.31 eV, as in HSE06. The band gap in HSE06 is 1.73 eV, and without phonons nothing is absorbed between the two.", "The transition across r²SCAN's least direct gap, at a point near k = (0.12, 0.48, 0), is weak: its Kane energy 2|p|²/m is 0.82 eV, as a mean over polarisations (0.10 along a, 0.83 along b and 1.5 along c). The first transition at that point whose mean Kane energy is 1 eV or more lies 0.13 eV higher.", "Some polarisation reaches 1 per μm at 2.32 eV, and at 2.49 eV all of them do, a spread of 0.17 eV. By axis, it is first reached at 2.49 eV along a, 2.32 eV along b and 2.33 eV along c.", "Up to 9 eV, the mean ε₂, smoothed by 0.1 eV, has a peak of 19 at 4.4 eV.", "The mean index rises by 0.5489 from 656 to 486 nm, for an Abbe number of 5.5, which doesn't count, since the crystal absorbs at or near those wavelengths.", "Sunlight (AM1.5G) offers 21.7 mA/cm² above the band gap of 1.73 eV, of which a film 500 nm thick on a mirror, with no reflection at its front, absorbs 8.4 by direct transitions. With only the radiative loss of a perfect absorber with that gap, a film's efficiency would be 10.8%. With so indirect a gap a real film also absorbs with a phonon's help, as silicon does, and could be far more efficient.", "Spin–orbit coupling, which is left out, narrows the least direct gap by 0.12 eV, and may move the onsets by as much.", "The remaining notes are on the crystal's structure and ground state.", "The crystal lies 39 meV per atom above another structure of this formula, one built by analogy with a form of IrSbS, in space group Pca2_1."]}, "run_times": {"this_property": ["HSE06 single point with band energies (6 atoms, 180 k-points, bands at 8 k-points): 21 s on 16 vCPUs (AMD EPYC).", "r²SCAN single point with independent-particle optics (6 atoms, 160 k-points, 80-point k-mesh for the optics, 70 bands, k·p interpolation between the k-points): 28 s on 4 vCPUs (AMD EPYC).", "r²SCAN single point with independent-particle optics (6 atoms, 160 k-points, 1 k-point for the optics, 20 empty bands): 12 s on 4 vCPUs (AMD EPYC).", "Together these used 8.3 vCPU-minutes."]}}